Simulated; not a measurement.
{"formula": "SrTe", "space_group": "Fm-3m", "property": "point defect", "of": {"defect": "N on Te's site"}, "method": {"name": "HSE06 supercell at one k-point, with the atoms held where r²SCAN+rVV10 left them after a search in PBEsol, and corrected for its size", "program": "VASP 6.6.1, with our DFT code for the band gap and the permittivities, and pydefect 0.10.1 for the correction", "known_error": "Only two deep acceptors' levels were checked, which were 0.06 and 0.13 eV deeper than measured; it binds localised holes less deeply than our study in r²SCAN, by up to 2 eV in the widest gaps."}, "notes": ["Charges from +3 to −1 were calculated, in a supercell of 54 atoms whose images lie 14.1 Å apart. There, at one mean-value k-point, away from Γ, VASP relaxed 17 defect structures with PBEsol, and then, with r²SCAN+rVV10, the best at each charge that the defect held. A relaxation stops, often at its first step in the second functional, once it is predicted to gain under 4 meV more in the first or 8 meV in the second, and that gain is counted. One that runs out of steps may have up to 50 meV left. The size correction (after Kumagai and Oba) uses a static permittivity of 10.2.", "The remaining notes are on the crystal's structure and ground state.", "The gap in r²SCAN+rVV10 is typically 20 to 30% too narrow, by our tests.", "With spin–orbit coupling a gap in r²SCAN+rVV10 is usually too narrow, so it needn't be nearer the real one than the gap without."], "caution": "Some of these results are doubtful; see the notes after them.", "values": {"host_band_gap_eV": 2.45, "stable_charges": [2, 1, 0, -1], "transition_levels": [{"charges": "+2/+1", "above_valence_band_eV": 0.48, "below_conduction_band_eV": 1.97}, {"charges": "+1/0", "above_valence_band_eV": 0.78, "below_conduction_band_eV": 1.66}, {"charges": "0/-1", "above_valence_band_eV": 0.91, "below_conduction_band_eV": 1.54}]}, "structure": {"cell": {"a": 6.666}, "sites": [["Sr", "4a", 0, 0, 0], ["Te", "4b", 0.5, 0.5, 0.5]], "relaxed_in": "r²SCAN+rVV10", "starting_structure": "a calculated one from the Materials Project"}, "ground_state": {"method": "r²SCAN+rVV10", "program": "our DFT code", "energy_above_hull_meV_per_atom": 0, "magnetic_order": "none"}, "notes_on_the_results": {"notes": ["VASP then ran HSE06 on four of the defect's structures and on the perfect cell, with the atoms held. Those are the states that were stable in r²SCAN or might become so, and the hybrid hasn't tested any other charge. The valence-band top is the perfect cell's highest level, moved by r²SCAN's step from its k-point to the true top, and the gap of 2.4 eV is HSE06's by our DFT code. These values leave out spin–orbit coupling, which narrows the ground state's gap by 0.27 eV.", "As the Fermi level rises through the gap, the defect's charge goes from +2 to +1, then 0, then −1. (+2/+1) lies 0.48 eV above the valence-band top and 1.97 eV below the conduction-band bottom. (+1/0) lies 0.78 eV above the valence-band top and 1.66 eV below the conduction-band bottom. (0/−1) lies 0.91 eV above the valence-band top and 1.54 eV below the conduction-band bottom.", "Counting from the valence-band top, the study from r²SCAN+rVV10's energies, in the same gap, has (+2/0) unsettled at 0.38 eV; (0/−1) at 0.92 eV. That study's energy at a charge of 0 isn't plain r²SCAN's, whose self-interaction tends to spread a carrier. The trapped hole's energy is taken from its orbital, as calculated in the same structure without that carrier.", "At a charge of −1, it has 6 Sr at 2.80 to 2.87 Å, where Te had 6 Sr at 3.33 Å. At a charge of 0, with one unpaired electron and 94% of the atoms' spin on one N, it has 6 Sr at 2.88 to 3.15 Å, where Te had 6 Sr at 3.33 Å. At a charge of +1, it has 1 Te at 2.09 Å and 3 Sr at 2.45 to 2.52 Å, where Te had 6 Sr at 3.33 Å (of which 4 Sr are now 4.16 to 6.29 Å away), and lies 3.3 Å off the site. At a charge of +2, with one unpaired electron and 84% of the atoms' spin on one N, it has 1 Te at 2.03 Å and 2 Sr at 2.50 Å, where Te had 6 Sr at 3.33 Å (of which 4 Sr are now 4.34 to 5.81 Å away), and lies 2.7 Å off the site.", "With self-interaction taken out, the study in r²SCAN traps a hole 0.92 eV from the valence-band top, at a charge of 0. Methods can differ by half an eV or more on such a carrier, even on one structure.", "At a charge of +1 and +2 it has moved so far that it is really an interstitial beside a vacancy. Only the nearest neighbours are listed, so longer bonds may be left out.", "The charge 0 is stable by only 0.07 eV, which is within this method's error, so it may not be stable at all. HSE06 often makes so wide a gap too narrow, by a few tenths of an eV or, in the widest, by over 2 eV, so levels may lie further from one edge or both than is given, and one just inside the true gap may be missed."]}, "run_times": {"this_property": ["Our DFT code, r²SCAN single point, 2 runs (2 atoms): 5 s (8×8×8 k-mesh) and 6 s (5×5×5 k-mesh) on 4 vCPUs (AMD EPYC).", "Our DFT code, r²SCAN single point with band energies, 4 runs (2 atoms): from 4 s (5×5×5 k-mesh, bands at 6 k-points) to 6 s (5×5×5 k-mesh, bands at 12 k-points) on 4 vCPUs (AMD EPYC), summing to 21 s.", "Our DFT code, HSE06 single point with band energies (2 atoms, 5×5×5 k-mesh, bands at 1 k-point): 5 s on 16 vCPUs (AMD EPYC).", "Our DFT code, r²SCAN DFPT Γ-point phonons, permittivity and Born charges with their ground state (2 atoms, 6×6×6 k-mesh, further k-points of its own for the field's response): 11 s on 4 vCPUs (AMD EPYC).", "pydefect, finite-size charge corrections, 27 runs: 2 to 3 s each on 4 vCPUs, summing to 66 s.", "Its runs, timed or not, include those on the perfect crystal, and the semilocal search for the defect's structures."]}}